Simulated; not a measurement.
{"formula": "Mn2FeAl", "space_group": "Pmm2", "property": "electric field gradients and quadrupole couplings", "method": {"name": "r²SCAN", "program": "dft", "known_error": "In our tests on 74 crystals, none a known magnet or with a U, 83 quadrupole couplings lay typically 10% from the measured ones, but small ones can be far off, and in four salts with nearly degenerate d orbitals Fe's Mössbauer splittings were mostly 1.6 to 3 times too large."}, "notes": ["The gradients are for atoms at rest. Vzz is the tensor's principal value of largest size. A coupling is the size of eQVzz/h, for the isotope's tabulated quadrupole moment Q (Stone, IAEA, INDC(NDS)-0833, 2021). A site's number counts its element's sites in the structure's order.", "The gradients are those of the magnetic state, whose order, uneven filling of the orbitals or slight distortion can give a site a gradient or an asymmetry that the structure's symmetry forbids. Where it makes a site's atoms differ, the largest is given. An NQR line leaves out the hyperfine field of that order, which would split it.", "The remaining notes are on the crystal's structure and ground state.", "r²SCAN puts the magnetic metals Cr, Fe and Co too low in energy beside many of their compounds, so one that has been made can seem unstable, most of all where that element is among its competing phases.", "r²SCAN can give a metal moments that are too large, or that the real one lacks, and can choose the wrong order.", "r²SCAN's large moments on Mn made several metals' volumes over 5% too large in our tests."], "caution": "Some of these results are doubtful; see the notes after them.", "values": {"sites": {"Mn1": {"Vzz_1e21_V_per_m2": -3.8, "asymmetry": 0.24, "isotope": "55Mn", "quadrupole_coupling_size_MHz": 30.3, "highest_NQR_line_MHz": 8.99}, "Mn2": {"Vzz_1e21_V_per_m2": 0.76, "asymmetry": 0.26, "isotope": "55Mn", "quadrupole_coupling_size_MHz": 6.08, "highest_NQR_line_MHz": 1.8}, "Fe": {"Vzz_1e21_V_per_m2": -0.88, "asymmetry": 0.77}, "Al": {"Vzz_1e21_V_per_m2": 0.55, "asymmetry": 0.56, "Vzz_axis": "along a", "isotope": "27Al", "quadrupole_coupling_size_MHz": 1.96, "highest_NQR_line_MHz": 0.559}}}, "structure": {"cell": {"a": 2.898, "b": 3.309, "c": 5.533}, "sites": [["Mn", "1a", 0, 0, 0], ["Mn", "1d", 0.5, 0.5, 0.2423], ["Fe", "1a", 0, 0, 0.5], ["Al", "1d", 0.5, 0.5, 0.7217]], "relaxed_in": "r²SCAN", "starting_structure": "a calculated one from the Alexandria database"}, "ground_state": {"method": "r²SCAN", "program": "dft", "energy_above_hull_meV_per_atom": 42, "magnetic_order": "antiferromagnetic"}, "notes_on_the_results": {"notes": ["By Löwdin's projections, Al's p orbital along the axis of Vzz holds 0.85 electrons, and the two across it 0.96 each on average. These counts move charge from anions to cations, so they compare only between sites with like neighbours, and to about 0.03 electron. In our tests an imbalance of under 0.2 electron followed the gradient poorly.", "At Mn1, Mn2 and Fe, a coarser mesh of k-points may change the gradient by up to a quarter, or by 0.04 × 10²¹ V/m² where it is small."]}, "run_times": {"this_property": ["r²SCAN single point with electric field gradients, 2 runs (8 atoms, spin-polarised): 62 s (1,680 k-points) and 2.7 min (3,600 k-points) on 16 vCPUs (AMD EPYC).", "r²SCAN single point (8 atoms, 792 k-points, spin-polarised): 44 s on 16 vCPUs (AMD EPYC).", "Together these used 72 vCPU-minutes."]}}